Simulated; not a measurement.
{"series": "A free film of monoclinic (P2₁/c) Hf0.5Zr0.5O2 with (111) faces, 8 layers of cations thick, bare", "what_changes": "the strain", "about": "These values are gathered from the members' own records, and the series may have further members that aren't given here. A pair of members is compared in the methods that have both. The methods disagree on it if two put it in opposite orders, each by more than any stated margin, and it's otherwise too close to tell if one is within that margin. Signs are counted likewise. A percentage is null where the mean size is within the margin. Agreement between methods doesn't show that they're right.", "quantities": [{"quantity": "the mean surface energy of its two faces, in J/m²", "methods_and_checks": ["Single points, in VASP unless another code is named, on r²SCAN+rVV10 structures that the learned potential PET-MAD searched, at 0 K with static nuclei. One-shot HSE06 is HSE06's energy and levels on r²SCAN+rVV10's orbitals, without self-consistency. r²SCAN+rVV10's bare surface energies, as means over Wulff shapes, against 17 measured on oxides, nearly all by calorimetry on powders: 28% off on average (our mark is 25%), and 7 are too large in size; the changes between them are 79% off (mark 50%), and 37 of 49 go the right way. This missed our marks. The measurements disagree too: monoclinic ZrO2 has 3.45 J/m² by its heat of solution (Radha et al., 2009), and 1.93 by that of adsorbing water (Drazin and Castro, 2015). r²SCAN+rVV10's shifts of the outer atoms, against 18 from diffraction on TiO2, Al2O3, MgO and ZnO: 64% off on average (our mark is 40%), and 12 are too large in size; 16 of 18 have the right sign. This missed our marks. A search with twice the effort, from another seed, found a lower form, by over 0.02 J/m², in 0 of 40 bare films that keep their phase. The largest gain was 0.00 J/m², or 0% of their mean surface energy. The records give the forms so found, but a film with no such start may have missed as much."], "members": [{"member": "at its crystal's own lattice", "r²SCAN+rVV10": 1.644, "r²SCAN": 1.409, "PBEsol": 1.34, "LDA": 1.582, "one-shot HSE06": 1.294}, {"member": "with its lattice free", "r²SCAN+rVV10": 1.608, "r²SCAN": 1.384, "PBEsol": 1.299, "LDA": 1.497, "one-shot HSE06": 1.251}], "agreement": {"margin": 0.02, "all methods": {"on_each_member's_sign": {"agree": 2, "disagree": 0}, "on_each_pair's_order": {"agree": 1, "disagree": 0}}, "r²SCAN against r²SCAN+rVV10": {"on_each_member's_sign": {"agree": 2, "disagree": 0}, "on_each_pair's_order": {"agree": 1, "disagree": 0}, "mean_difference": -0.23, "mean_absolute_difference_as_percent_of_the_mean_size": 14.1, "mean_absolute_difference_in_changes_between_members_as_percent_of_their_mean_size": 30.6}, "PBEsol against r²SCAN+rVV10": {"on_each_member's_sign": {"agree": 2, "disagree": 0}, "on_each_pair's_order": {"agree": 1, "disagree": 0}, "mean_difference": -0.306, "mean_absolute_difference_as_percent_of_the_mean_size": 18.8, "mean_absolute_difference_in_changes_between_members_as_percent_of_their_mean_size": 13.9}, "LDA against r²SCAN+rVV10": {"on_each_member's_sign": {"agree": 2, "disagree": 0}, "on_each_pair's_order": {"agree": 1, "disagree": 0}, "mean_difference": -0.0865, "mean_absolute_difference_as_percent_of_the_mean_size": 5.3, "mean_absolute_difference_in_changes_between_members_as_percent_of_their_mean_size": 136.1}, "one-shot HSE06 against r²SCAN+rVV10": {"on_each_member's_sign": {"agree": 2, "disagree": 0}, "on_each_pair's_order": {"agree": 1, "disagree": 0}, "mean_difference": -0.354, "mean_absolute_difference_as_percent_of_the_mean_size": 21.7, "mean_absolute_difference_in_changes_between_members_as_percent_of_their_mean_size": 19.4}}}, {"quantity": "the film's energy over the compound's usual crystal, in meV per cation", "methods_and_checks": ["Single points, in VASP unless another code is named, on r²SCAN+rVV10 structures that the learned potential PET-MAD searched, at 0 K with static nuclei. One-shot HSE06 is HSE06's energy and levels on r²SCAN+rVV10's orbitals, without self-consistency. r²SCAN+rVV10's bare surface energies, as means over Wulff shapes, against 17 measured on oxides, nearly all by calorimetry on powders: 28% off on average (our mark is 25%), and 7 are too large in size; the changes between them are 79% off (mark 50%), and 37 of 49 go the right way. This missed our marks. The measurements disagree too: monoclinic ZrO2 has 3.45 J/m² by its heat of solution (Radha et al., 2009), and 1.93 by that of adsorbing water (Drazin and Castro, 2015). r²SCAN+rVV10's shifts of the outer atoms, against 18 from diffraction on TiO2, Al2O3, MgO and ZnO: 64% off on average (our mark is 40%), and 12 are too large in size; 16 of 18 have the right sign. This missed our marks. A search with twice the effort, from another seed, found a lower form, by over 0.02 J/m², in 0 of 40 bare films that keep their phase. The largest gain was 0.00 J/m², or 0% of their mean surface energy. The records give the forms so found, but a film with no such start may have missed as much."], "members": [{"member": "at its crystal's own lattice", "r²SCAN+rVV10": 314.2, "r²SCAN": 269.2, "PBEsol": 256.0, "LDA": 302.3, "one-shot HSE06": 247.2}, {"member": "with its lattice free", "r²SCAN+rVV10": 307.3, "r²SCAN": 264.4, "PBEsol": 248.1, "LDA": 286.0, "one-shot HSE06": 239.0}], "agreement": {"margin": 3.0, "all methods": {"on_each_member's_sign": {"agree": 2, "disagree": 0}, "on_each_pair's_order": {"agree": 1, "disagree": 0}}, "r²SCAN against r²SCAN+rVV10": {"on_each_member's_sign": {"agree": 2, "disagree": 0}, "on_each_pair's_order": {"agree": 1, "disagree": 0}, "mean_difference": -44.0, "mean_absolute_difference_as_percent_of_the_mean_size": 14.1, "mean_absolute_difference_in_changes_between_members_as_percent_of_their_mean_size": 30.4}, "PBEsol against r²SCAN+rVV10": {"on_each_member's_sign": {"agree": 2, "disagree": 0}, "on_each_pair's_order": {"agree": 1, "disagree": 0}, "mean_difference": -58.7, "mean_absolute_difference_as_percent_of_the_mean_size": 18.9, "mean_absolute_difference_in_changes_between_members_as_percent_of_their_mean_size": 14.5}, "LDA against r²SCAN+rVV10": {"on_each_member's_sign": {"agree": 2, "disagree": 0}, "on_each_pair's_order": {"agree": 1, "disagree": 0}, "mean_difference": -16.6, "mean_absolute_difference_as_percent_of_the_mean_size": 5.3, "mean_absolute_difference_in_changes_between_members_as_percent_of_their_mean_size": 136.2}, "one-shot HSE06 against r²SCAN+rVV10": {"on_each_member's_sign": {"agree": 2, "disagree": 0}, "on_each_pair's_order": {"agree": 1, "disagree": 0}, "mean_difference": -67.7, "mean_absolute_difference_as_percent_of_the_mean_size": 21.8, "mean_absolute_difference_in_changes_between_members_as_percent_of_their_mean_size": 18.8}}}, {"quantity": "the film's gap, in eV", "methods_and_checks": ["Single points, in VASP unless another code is named, on r²SCAN+rVV10 structures that the learned potential PET-MAD searched, at 0 K with static nuclei. One-shot HSE06 is HSE06's energy and levels on r²SCAN+rVV10's orbitals, without self-consistency. The crystals' ionisation energies in HSE06, one-shot or self-consistent, against 9 from photoemission on oxides and GaN: 7% off on average (our mark is 10%), and 3 are too large in size; the changes between them are 71% off (mark 50%), and 24 of 27 go the right way. This missed our marks. A search with twice the effort, from another seed, found a lower form, by over 0.02 J/m², in 0 of 40 bare films that keep their phase. The largest gain was 0.00 J/m², or 0% of their mean surface energy. The records give the forms so found, but a film with no such start may have missed as much. One-shot gaps are wider than self-consistent ones by 10% in TiO2, 32% in CeO2, and within 5% of them in our other compounds that had both."], "members": [{"member": "at its crystal's own lattice", "r²SCAN+rVV10": 4.16, "one-shot HSE06": 5.36}, {"member": "with its lattice free", "r²SCAN+rVV10": 4.18, "one-shot HSE06": 5.37}], "agreement": {"margin": 0.05, "one-shot HSE06 against r²SCAN+rVV10": {"on_each_member's_sign": {"agree": 2, "disagree": 0}, "on_each_pair's_order": {"agree": 0, "disagree": 0, "too_close_to_tell": 1}, "mean_difference": 1.2, "mean_absolute_difference_as_percent_of_the_mean_size": 28.7, "mean_absolute_difference_in_changes_between_members_as_percent_of_their_mean_size": null}}}, {"quantity": "the crystal's ionisation energy through the film's faces, as their mean, in eV", "methods_and_checks": ["Single points, in VASP unless another code is named, on r²SCAN+rVV10 structures that the learned potential PET-MAD searched, at 0 K with static nuclei. One-shot HSE06 is HSE06's energy and levels on r²SCAN+rVV10's orbitals, without self-consistency. The crystals' ionisation energies in HSE06, one-shot or self-consistent, against 9 from photoemission on oxides and GaN: 7% off on average (our mark is 10%), and 3 are too large in size; the changes between them are 71% off (mark 50%), and 24 of 27 go the right way. This missed our marks. A search with twice the effort, from another seed, found a lower form, by over 0.02 J/m², in 0 of 40 bare films that keep their phase. The largest gain was 0.00 J/m², or 0% of their mean surface energy. The records give the forms so found, but a film with no such start may have missed as much. One-shot gaps are wider than self-consistent ones by 10% in TiO2, 32% in CeO2, and within 5% of them in our other compounds that had both."], "members": [{"member": "at its crystal's own lattice", "r²SCAN+rVV10": 7.31, "one-shot HSE06": 8.04}, {"member": "with its lattice free", "r²SCAN+rVV10": 7.3, "one-shot HSE06": 8.03}], "agreement": {"margin": 0.05, "one-shot HSE06 against r²SCAN+rVV10": {"on_each_member's_sign": {"agree": 2, "disagree": 0}, "on_each_pair's_order": {"agree": 0, "disagree": 0, "too_close_to_tell": 1}, "mean_difference": 0.73, "mean_absolute_difference_as_percent_of_the_mean_size": 10.0, "mean_absolute_difference_in_changes_between_members_as_percent_of_their_mean_size": null}}}]}